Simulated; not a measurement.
{"property": "core-level binding energies and their shifts (XPS)", "surface": "bare TiN(100)", "species": "Hf(OMe)4 (tetramethoxohafnium), adsorbed whole. Its Hf is bonded to 1 N of the surface; 4 of its O are each bonded to 1 Ti of the surface.", "structure_from": "r²SCAN+rVV10 in our DFT code relaxed it, after a search with a learned potential. It's the lowest structure found in which the adsorbate stays whole, and its reactions, which may lead lower, weren't searched for. In that functional it lies at -3.78 eV from the clean slab and the free adsorbate.", "series": ["Core levels after adsorption of compounds of Hf on bare TiN(100), changing the ligands", "Core levels after adsorption of Hf(OMe)4 on the metals, nitrides and oxides that meet in selective deposition, changing the surface"], "slab": "The slab was cut from the bulk crystal, with 4 atomic layers. The lowest 2 are held at the bulk's places. Here its cell has 52 Ti, 52 N, Hf, 4 C, 4 O and 12 H in all, on 1.16 nm², which makes 0.86 of the added species per nm².", "definition": "A binding energy is the energy that takes one electron out of that atom's core shell, with the other electrons relaxed and the nuclei held, as in the main line of an X-ray photoelectron spectrum (XPS). It counts from the Fermi level. For a shift from a gas, the clean face's work function is added. A shift is this line less the other, so that a positive one is a higher binding energy. Its initial-state part is the change in the depth of the shell's Kohn–Sham level without a hole, and its final-state part is the rest, which is negative where the hole is better screened. Satellites, multiplets and vibrations are left out.", "method": "Plane-wave PAW DFT in VASP 6.6.1, in r²SCAN, RPBE and PBEsol, all on that one structure, with a cutoff of 450 eV, real-space projectors, Gaussian smearing of 0.15 eV, a Γ-centred 3×3 mesh, and the Coulomb kernel cut off across the vacuum. The PAW files are Ti_sv, N_GW, Hf_sv_GW, C, O and H. Each energy is the difference of two self-consistent total energies, with and without the hole (ΔSCF). The hole is spherical and has no spin, and the rest of the core is frozen. The runs have no spin. The electron goes to the Fermi level. Our own classical correction, for a charge and its mirror image with the calculated dipole, takes out the repulsion of the hole's periodic images. Charges are Bader's, from critic2, and count the hole's own. They're only a rough guide to a shift, since a hole makes its atom's basin swell, and the border between two atoms of one element moves easily. So a species' gain of Bader electrons overstates what the hole draws from the slab, most of all where its atom is bonded to the surface. A bond here is a distance within about 0.4 Å of the sum of two covalent radii.", "scale": "The calculation gives only differences, so each functional is made to match one measured line of each element, which no shift depends on: Hf 4f7/2 at 14.2 eV from the Fermi level in hafnium (as given by the X-Ray Data Booklet); O 1s at 539.9 eV in H2O gas (as given by Ozaki et al., 2016); C 1s at 290.84 eV in CH4 gas (as given by Wang and Chong, 2025); Ti 2p3/2 at 453.8 eV from the Fermi level in titanium (as given by the X-Ray Data Booklet); N 1s at 405.52 eV in NH3 gas (as given by Jana and Herbert, 2023).", "known_errors": "Our lab check was on faces of metals, clean and with atoms or small molecules. r²SCAN missed 19 measured shifts of the substrate's own top atoms by 0.07 eV on average, or 20% of their mean size (RPBE by 0.06 eV and PBEsol by 0.06 eV), and by 0.1 at most, and had the right sign in 15 of the 15 of 0.2 eV or more. It missed 34 binding energies by 0.20 eV on average, or 0.05% (RPBE by 0.26 eV and PBEsol by 0.27 eV), and by 0.7 at most. In a change of those from one species or surface to another it missed by 0.29 eV, or 23% of the changes' mean size. That met our own marks. It had no case like this one, with such a species on this sort of substrate, so these values' errors may be larger. A transition metal's own line in a compound is less sure: r²SCAN missed 6 measured shifts of Ti, Cr, Fe and Co between gases by 0.45 eV on average, or 18% (HSE06 by 0.30 eV). The scale of Hf and Ti is set in a metallic crystal, and carries over to other materials less well. On such scales r²SCAN's binding energies of gases were off from measurements by -0.1 to +0.1 eV for Sn, -1.2 to -0.3 eV for Ti, -1.1 to -0.3 eV for Cr, +0.3 to +0.4 eV for Fe and +0.2 to +0.9 eV for Co (at most 0.3%), and no other element was tested. A distance between such a line and another element's has that error too, and shifts between like compounds should be surer. On the molecules by which we chose the PAW files, r²SCAN's shifts differed on average from those of all-electron PySCF, whose whole core relaxes, by 0.04 eV for Hf (2%; 3 molecules; 0.25 eV in the final-state part alone), 0.03 eV for O (2%; 8 molecules; 0.05 eV in the final-state part alone), 0.05 eV for C (1%; 10 molecules; 0.03 eV in the final-state part alone), 0.09 eV for Ti (3%; 3 molecules; 0.10 eV in the final-state part alone) and 0.04 eV for N (1%; 8 molecules; 0.02 eV in the final-state part alone). In tests on Al, Cu or Ru, a line moved by 0.02 eV on average and 0.07 at most with the holes twice as far apart, at the same coverage (6 holes, in PBEsol); by 0.01 eV on average and 0.02 at most with a finer k-mesh (6 holes, in PBEsol); by 0.04 eV on average and 0.14 at most with a cutoff of 600 eV and exact projectors (6 holes, in r²SCAN). At the top of a tall species the holes' distance moved one by 0.11 eV. No thicker slab of a metal was tested. No shift of a surface species from a free molecule was checked against measurements, and such a one also has the error of the face's vacuum level. The lines are for this coverage, and include the field of the species in the other cells. In three PBEsol tests outside metals, a quarter of the coverage moved a line by 0.14 to 0.37 eV, or 14 to 27% of the species' change to the vacuum level. A line also depends on its structure: bonds 0.02 Å shorter moved one molecule's Hf 4f by 0.22 eV.", "substrate": {"about": "Its own lines are of a hole in a supercell of 128 atoms of the bulk crystal, at the slab's calculated lattice. The scales' crystals have lattices of their own, so even a pure metal's line can differ a little from the one that sets its scale.", "binding_energy_eV": {"Ti 2p3/2": {"r²SCAN": 454.73, "RPBE": 454.75, "PBEsol": 454.76}, "N 1s": {"r²SCAN": 397.22, "RPBE": 397.22, "PBEsol": 397.43}}, "clean_face's_work_function_eV": {"r²SCAN": 2.71, "RPBE": 2.63, "PBEsol": 2.91}, "work_function_with_the_species_in_r²SCAN_eV": 2.13}, "lines": [{"line": "Hf 4f7/2", "atom": "Hf1", "which_is": "Hf in Hf(OMe)4, bonded to 4 O, and to N of the surface", "atoms_like_it_with_itself": 1, "bond_lengths_ang": {"O": [2.06, 2.06, 2.06, 2.06], "surface N": [1.98]}, "height_over_the_clean_face's_outermost_heavy_atom_ang": 2.0, "binding_energy_eV": {"r²SCAN": 15.98, "RPBE": 15.78, "PBEsol": 15.67}, "shifts": [{"from": "free Hf(OMe)4's Hf bonded to 4 O", "eV": {"r²SCAN": -2.84, "RPBE": -2.84, "PBEsol": -2.63}, "initial-state_part_in_r²SCAN_eV": 0.26, "final-state_part_in_r²SCAN_eV": -3.1}], "in_r²SCAN": {"bader_charge_without_and_with_the_hole_e": [2.37, 2.2], "species'_gain_of_bader_electrons_with_the_hole": 1.03, "correction_for_the_hole's_images_already_included_eV": 0.0}}, {"line": "O 1s", "atom": "O2", "which_is": "O in Hf(OMe)4, bonded to C and Hf, and to Ti of the surface", "atoms_like_it_with_itself": 4, "bond_lengths_ang": {"C": [1.41], "Hf": [2.06], "surface Ti": [2.21]}, "height_over_the_clean_face's_outermost_heavy_atom_ang": 2.1, "doubt": "With a hole in every cell the work function is under 2 eV, so the species probably draws too many electrons. In one such test, putting the holes twice as far apart cut those by 30%, and the line by 0.11 eV.", "binding_energy_eV": {"r²SCAN": 532.53, "RPBE": 532.37, "PBEsol": 532.49}, "shifts": [{"from": "free Hf(OMe)4's O bonded to C and Hf", "eV": {"r²SCAN": -1.66, "RPBE": -1.77, "PBEsol": -1.61}, "initial-state_part_in_r²SCAN_eV": 0.5, "final-state_part_in_r²SCAN_eV": -2.16}], "in_r²SCAN": {"bader_charge_without_and_with_the_hole_e": [-1.26, -0.76], "species'_gain_of_bader_electrons_with_the_hole": 0.61, "correction_for_the_hole's_images_already_included_eV": -0.01}}, {"line": "C 1s", "atom": "C3", "which_is": "C in Hf(OMe)4, bonded to 3 H and O", "atoms_like_it_with_itself": 4, "bond_lengths_ang": {"H": [1.1, 1.1, 1.1], "O": [1.41]}, "height_over_the_clean_face's_outermost_heavy_atom_ang": 2.9, "binding_energy_eV": {"r²SCAN": 287.34, "RPBE": 287.15, "PBEsol": 287.11}, "shifts": [{"from": "free Hf(OMe)4's C bonded to 3 H and O", "eV": {"r²SCAN": -1.93, "RPBE": -2.09, "PBEsol": -1.92}, "initial-state_part_in_r²SCAN_eV": 0.31, "final-state_part_in_r²SCAN_eV": -2.24}], "in_r²SCAN": {"bader_charge_without_and_with_the_hole_e": [0.5, -0.63], "species'_gain_of_bader_electrons_with_the_hole": 0.7, "correction_for_the_hole's_images_already_included_eV": 0.0}}, {"line": "Ti 2p3/2", "atom": "Ti4", "which_is": "surface Ti bonded to 5 N, and to O of the species", "atoms_like_it_with_itself": 4, "bond_lengths_ang": {"N": [2.02, 2.09, 2.12, 2.15, 2.24], "species O": [2.21]}, "height_over_the_clean_face's_outermost_heavy_atom_ang": -0.1, "binding_energy_eV": {"r²SCAN": 454.81, "RPBE": 454.81, "PBEsol": 454.82}, "shifts": [{"from": "the substrate's own line", "eV": {"r²SCAN": 0.08, "RPBE": 0.06, "PBEsol": 0.06}, "initial-state_part_in_r²SCAN_eV": 0.16, "final-state_part_in_r²SCAN_eV": -0.08}], "in_r²SCAN": {"bader_charge_without_and_with_the_hole_e": [1.84, 1.47], "correction_for_the_hole's_images_already_included_eV": 0.0}}, {"line": "N 1s", "atom": "N5", "which_is": "surface N bonded to 5 Ti, and to Hf of the species", "atoms_like_it_with_itself": 1, "bond_lengths_ang": {"Ti": [2.09, 2.24, 2.24, 2.24, 2.24], "species Hf": [1.98]}, "height_over_the_clean_face's_outermost_heavy_atom_ang": 0.0, "binding_energy_eV": {"r²SCAN": 397.63, "RPBE": 397.61, "PBEsol": 397.81}, "shifts": [{"from": "the substrate's own line", "eV": {"r²SCAN": 0.42, "RPBE": 0.39, "PBEsol": 0.38}, "initial-state_part_in_r²SCAN_eV": 0.23, "final-state_part_in_r²SCAN_eV": 0.19}], "in_r²SCAN": {"bader_charge_without_and_with_the_hole_e": [-1.78, -1.48], "correction_for_the_hole's_images_already_included_eV": 0.0}}], "agreement_of_the_functionals": {"shifts_whose_sign_they_agree_on": 4, "shifts_whose_sign_they_disagree_on": 0, "other_shifts_within_0.1_eV_of_zero_in_one_or_more": 1, "their_mean_span": "0.12 eV, or 9% of the shifts' mean size"}, "clean_face's_top_atoms'_binding_energies_in_r²SCAN_eV": ["N bonded to 5 Ti, 0.0 Å deep: 396.83", "Ti bonded to 5 N, 0.2 Å deep: 454.80", "N bonded to 6 Ti, 2.2 Å deep: 397.44", "Ti bonded to 6 N, 2.2 Å deep: 454.55"], "structure": {"about": "In Å, with z along the outward normal. The atoms with lines are numbered, and the rest of the species and the slab's nearest atoms follow.", "cell_ang": [[10.77, 0.0, 0.0], [0.0, 10.77, 0.0], [0.0, 0.0, 21.0]], "atoms": ["Hf1 0.00 0.00 0.00", "O2 2.03 0.36 0.14", "C3 3.06 -0.24 0.88", "Ti4 -0.43 2.19 -2.07", "N5 0.00 0.00 -1.98", "C -3.06 0.25 0.88", "O -2.03 -0.36 0.14", "H -4.02 -0.22 0.63", "H -2.89 0.12 1.96", "H -3.12 1.32 0.67", "C -0.25 -3.06 0.88", "O 0.36 -2.03 0.14", "H 0.22 -4.02 0.63", "H -0.12 -2.89 1.96", "H -1.32 -3.11 0.67", "H 4.02 0.23 0.64", "H 3.12 -1.31 0.67", "H 2.89 -0.11 1.96", "C 0.25 3.06 0.88", "O -0.36 2.03 0.14", "H 0.12 2.89 1.96", "H 1.32 3.11 0.66", "H -0.21 4.02 0.63", "N -0.84 4.17 -2.01", "Ti 0.00 0.00 -4.07", "N -0.41 2.07 -4.15", "N 1.67 2.51 -2.06", "N -2.51 1.67 -2.06", "Ti 0.43 -2.19 -2.07", "Ti 2.19 0.43 -2.07", "Ti -2.19 -0.43 -2.07", "N 4.17 0.84 -2.01", "N -4.17 -0.84 -2.01", "N 0.84 -4.17 -2.01", "N -1.67 -2.51 -2.06", "N 2.51 -1.67 -2.06", "Ti -0.83 4.12 -4.17", "Ti 1.26 4.58 -2.19", "Ti -2.92 3.73 -2.18", "Ti 1.64 2.46 -4.18", "Ti -2.46 1.64 -4.18", "N 0.41 -2.07 -4.15", "N 2.07 0.41 -4.15", "N -2.07 -0.41 -4.15", "Ti 4.58 -1.26 -2.19", "Ti -4.58 1.26 -2.19", "Ti -1.26 6.19 -2.19"]}, "run_times": ["the ground state of a slab in VASP, in PBEsol and then RPBE and then r²SCAN (125 atoms): 4,091 s on 16 vCPUs (AMD EPYC).", "a core hole of a slab in VASP, in PBEsol and then RPBE and then r²SCAN, 5 runs (125 atoms): 3,094 to 6,364 s each on 16 vCPUs (AMD EPYC)."]}